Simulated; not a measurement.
{"material": "amorphous SiO₂/largely crystalline HfO₂ with an oxide layer of 75% U and 25% B", "family": "dipole layers between amorphous silica and largely crystalline hafnia", "design": {"dopant": "U", "codopant": "B", "share": 25}, "added_cations_1e14_per_cm2": {"B": 1.81, "U": 5.44}, "method": "Learned potentials made this structure. NEP89 quenched the two films, and PET-MAD relaxed them, and then, with every mass set to 25 u, melted the middle of the stack at 5000 K, held it at 3200 K for 4.5 ps, cooled it to 1400 K in 9 ps and then to 100 K, and relaxed it. r²SCAN at 500 eV (PAW, Γ point, dipole correction) then relaxed it for up to 12 steps, towards 0.12 eV/Å. Atoms tagged 0 stayed where the potentials put them, and those tagged 2 moved as one body. The undoped stacks' and crystalline oxides' values were calculated beforehand in the DFT code, with the same PAW files. A threshold shift is the vacuum step of a blank, which is the same stack with a layer of HfO₂, less this stack's.", "check_against_measurements": "This method missed its check: for six elements, differences between mean shifts were 0.32 V off, where 0.25 was allowed and predicting no change gives 0.44. That supports a large change's direction, and not its size. The other quantities are unchecked. No measured shift was compared for B. No measured shift was compared for U.", "limits": "There is no silicon channel, gate metal or fixed charge, and the layer was put at the interface by hand. The potentials have no explicit long-range electrostatics. PET-MAD's energies favour large dipoles more than r²SCAN's do, so it probably exaggerates differences between layers. The slab's free faces can set its gap. The melt's height is fixed by an assumed volume for each oxide, which the added thickness mostly repeats.", "note": "This is one small glass. Its step scatters from glass to glass by 0.6 to 1.2 V, depending on the layer, so only the mean of many is a prediction. A state's shares are as the DFT code divides it among the atoms, and another division would give other shares.", "zero_of_the_shifts": "The blank only adds HfO₂ to HfO₂, which should shift nothing, yet its vacuum step lies 0.26 ± 0.05 V from that of the stack with no layer, for an unknown cause. So the zero of these shifts is unsure by about that much, and those from the blank were mostly more negative than the measured ones.", "threshold_shift_of_all_cells_V": {"mean": -0.336, "standard_error": 0.064, "cells": 117, "mean_from_the_stack_with_no_layer": -0.076}, "r2SCAN": {"vacuum_step_hafnia_less_silica_eV": -2.292, "slab_gap_eV": 1.342, "highest_filled_state_shares": {"O": 0.82, "Si": 0.01, "Hf": 0.0, "B": 0.0, "U": 0.17}, "lowest_empty_state_shares": {"O": 0.11, "Si": 0.0, "Hf": 0.01, "B": 0.0, "U": 0.88}, "threshold_shift_V": 0.923, "largest_force_left_eV_per_angstrom": 0.091, "dopants": {"B": {"effective_coordination_number": 2.96, "oxygen_bond_angstrom": 1.369, "share_of_its_oxygens_on_Si": 0.33, "share_of_its_oxygens_on_Hf": 0.33}, "U": {"effective_coordination_number": 4.01, "oxygen_bond_angstrom": 1.981, "share_of_its_oxygens_on_Si": 0.19, "share_of_its_oxygens_on_Hf": 0.46}}, "Si_O_Si_bridges": 41, "oxygens_on_one_Si": 14, "O_O_bonds": 0}, "structure_from_the_learned_potentials": {"cell_angstrom": [10.5, 10.5, 30.0], "elements": "O O Si O O O O Si Si O O Si O O O Si O O Si Si Si O O Si O O O Si O O Si Si O O O O O Si Si O O O Si Si O O Si O O Si O O O O O O O O O Si O Si Si O O O O Si Si O O Si Hf O O O Hf Hf O O O Hf O Hf O Hf Hf O O Hf Hf O O O O Hf O O O O Hf Hf O Hf Hf O O O O O O O O O Hf Hf Hf Hf O O O O O Hf O O Hf O O O O Hf O O O Hf Hf O O O Hf O O O O B O U O O O O O O U U O O U O O O O U O O U O O O B O O", "tags": "10001011101011000110110111110011001110110101000100010101111001010000100011221212111121222222212221121212211211221112122212211111111212221122122111111111111111111111111111111", "positions_angstrom": [[5.81, 3.994, 11.654], [0.514, 7.755, 7.973], [7.578, 5.099, 6.011], [5.448, 2.96, 7.365], [2.927, 0.187, 10.862], [6.96, 9.418, 5.794], [9.305, 7.935, 11.59], [6.157, 2.421, 11.892], [2.56, 0.608, 9.358], [1.35, 4.02, 5.427], [3.405, 7.183, 18.783], [0.034, 3.964, 6.411], [10.172, 10.36, 10.958], [3.285, 8.087, 10.804], [3.249, 5.728, 5.657], [6.077, 6.374, 8.265], [7.47, 6.648, 5.437], [9.943, 6.172, 9.773], [10.213, 1.184, 10.0], [3.808, 7.034, 6.421], [4.994, 4.941, 10.637], [5.049, 1.63, 12.738], [5.039, 7.69, 5.592], [4.296, 0.507, 13.636], [2.792, 4.092, 14.817], [7.767, 9.711, 10.259], [6.506, 1.567, 10.551], [1.656, 5.063, 15.399], [6.71, 7.757, 7.698], [0.316, 5.029, 7.603], [6.528, 0.116, 9.755], [10.499, 1.576, 17.358], [4.504, 6.445, 7.795], [2.979, 3.756, 7.498], [7.473, 2.651, 12.88], [10.107, 1.606, 13.528], [1.224, 1.487, 9.467], [4.164, 3.02, 8.322], [10.108, 6.563, 11.349], [8.267, 9.976, 12.837], [4.05, 3.232, 5.174], [2.037, 6.174, 9.326], [5.555, 2.891, 5.759], [8.874, 9.483, 11.424], [9.461, 0.794, 8.605], [3.743, 1.508, 8.731], [9.966, 0.881, 7.076], [5.229, 9.737, 10.179], [0.534, 10.145, 6.763], [2.902, 4.169, 5.907], [2.411, 9.718, 8.502], [5.977, 6.007, 9.85], [6.595, 4.036, 5.247], [1.196, 3.697, 12.435], [0.008, 2.388, 6.799], [6.092, 3.364, 14.768], [3.732, 5.664, 11.335], [1.199, 6.723, 11.702], [0.954, 8.085, 17.485], [0.559, 6.25, 8.614], [9.084, 4.483, 5.846], [3.965, 9.488, 11.17], [1.488, 8.949, 7.417], [4.406, 3.873, 9.613], [8.576, 0.774, 6.266], [6.12, 1.372, 5.584], [6.996, 5.216, 7.546], [7.029, 0.372, 6.52], [2.554, 6.651, 10.806], [2.605, 8.134, 6.531], [6.599, 0.377, 8.144], [6.583, 7.89, 6.074], [2.121, 2.273, 15.433], [0.175, 9.158, 20.533], [6.589, 5.589, 24.818], [1.67, 0.341, 23.012], [4.371, 3.876, 20.652], [2.781, 9.088, 23.293], [8.246, 3.8, 19.32], [9.447, 3.84, 22.813], [5.688, 5.845, 20.643], [1.79, 2.044, 19.537], [3.086, 3.785, 19.102], [9.558, 3.64, 20.8], [4.147, 2.091, 24.782], [9.062, 4.339, 16.474], [0.194, 0.338, 24.399], [4.2, 0.342, 22.818], [9.395, 2.091, 24.773], [2.784, 2.091, 23.302], [8.031, 5.589, 23.29], [9.394, 5.594, 24.769], [6.59, 9.084, 24.818], [7.831, 1.126, 15.207], [1.338, 2.089, 24.826], [5.446, 0.336, 24.402], [4.197, 3.838, 22.818], [8.224, 9.113, 21.235], [3.594, 9.319, 16.282], [6.916, 3.837, 23.011], [4.371, 7.443, 20.64], [5.444, 7.336, 24.396], [3.041, 0.553, 19.21], [5.445, 3.837, 24.403], [8.033, 2.088, 23.295], [8.507, 5.593, 21.071], [0.701, 6.502, 20.227], [1.667, 3.839, 23.012], [0.619, 3.944, 19.609], [10.209, 8.98, 14.594], [9.444, 7.338, 22.806], [6.917, 0.338, 23.008], [1.146, 6.514, 14.998], [5.46, 9.101, 19.995], [7.131, 5.596, 19.228], [0.192, 3.839, 24.401], [4.263, 0.17, 20.64], [2.781, 5.591, 23.296], [1.337, 5.592, 24.82], [9.449, 0.343, 22.811], [9.46, 5.342, 12.201], [4.195, 7.336, 22.812], [6.59, 2.085, 24.822], [9.547, 0.239, 20.602], [8.243, 2.054, 21.147], [9.196, 2.511, 17.258], [7.057, 2.114, 19.357], [3.125, 5.582, 21.031], [8.553, 9.064, 16.771], [0.06, 0.81, 18.78], [3.056, 2.238, 21.204], [0.192, 7.338, 24.393], [5.745, 3.888, 19.095], [1.664, 7.339, 23.001], [4.147, 9.087, 24.768], [8.031, 9.088, 23.288], [7.188, 8.975, 18.293], [3.171, 9.006, 21.238], [6.915, 7.338, 23.0], [1.339, 9.086, 24.818], [9.491, 7.601, 20.739], [9.396, 9.09, 24.763], [4.145, 5.592, 24.773], [7.234, 4.758, 17.187], [6.046, 7.127, 18.164], [7.265, 3.26, 14.145], [4.641, 5.224, 16.711], [5.395, 3.481, 16.81], [0.425, 3.947, 15.399], [5.748, 9.518, 17.012], [8.896, 6.411, 15.554], [8.426, 3.833, 14.59], [4.291, 9.636, 12.747], [7.883, 0.225, 19.176], [9.048, 10.411, 14.773], [1.717, 5.55, 18.926], [0.285, 1.908, 20.986], [1.396, 2.449, 17.474], [10.154, 7.457, 16.403], [2.849, 1.054, 14.086], [5.05, 7.316, 15.248], [8.368, 7.377, 19.04], [6.33, 1.899, 17.455], [4.3, 7.403, 16.869], [5.511, 1.841, 20.555], [9.617, 2.453, 10.768], [9.924, 3.36, 12.735], [0.322, 0.827, 15.965], [5.154, 0.171, 14.993], [10.219, 5.578, 17.64], [4.815, 9.93, 16.074], [3.801, 2.261, 16.49], [2.22, 5.423, 16.978]]}, "structure_after_r2SCAN": {"cell_angstrom": [10.5, 10.5, 30.0], "elements": "O O Si O O O O Si Si O O Si O O O Si O O Si Si Si O O Si O O O Si O O Si Si O O O O O Si Si O O O Si Si O O Si O O Si O O O O O O O O O Si O Si Si O O O O Si Si O O Si Hf O O O Hf Hf O O O Hf O Hf O Hf Hf O O Hf Hf O O O O Hf O O O O Hf Hf O Hf Hf O O O O O O O O O Hf Hf Hf Hf O O O O O Hf O O Hf O O O O Hf O O O Hf Hf O O O Hf O O O O B O U O O O O O O U U O O U O O O O U O O U O O O B O O", "tags": "10001011101011000110110111110011001110110101000100010101111001010000100011221212111121222222212221121212211211221112122212211111111212221122122111111111111111111111111111111", "positions_angstrom": [[5.9, 3.993, 11.644], [0.514, 7.755, 7.973], [7.578, 5.099, 6.011], [5.448, 2.96, 7.365], [2.981, 0.155, 10.874], [6.96, 9.418, 5.794], [9.345, 7.899, 11.612], [6.323, 2.443, 11.868], [2.593, 0.587, 9.37], [1.35, 4.02, 5.427], [3.819, 7.173, 18.741], [0.034, 3.964, 6.411], [10.245, 10.295, 10.905], [3.376, 8.065, 10.781], [3.249, 5.728, 5.657], [6.077, 6.374, 8.265], [7.47, 6.648, 5.437], [9.97, 6.151, 9.794], [10.256, 1.136, 9.98], [3.808, 7.034, 6.421], [5.038, 4.925, 10.635], [5.273, 1.617, 12.75], [5.039, 7.69, 5.592], [4.572, 0.443, 13.609], [3.143, 4.067, 14.73], [7.809, 9.694, 10.3], [6.645, 1.577, 10.536], [2.017, 5.041, 15.312], [6.71, 7.757, 7.698], [0.316, 5.029, 7.603], [6.599, 0.118, 9.748], [10.901, 1.605, 17.333], [4.504, 6.445, 7.795], [2.979, 3.756, 7.498], [7.665, 2.697, 12.846], [10.401, 1.564, 13.493], [1.258, 1.467, 9.478], [4.164, 3.02, 8.322], [10.18, 6.552, 11.356], [8.472, 9.985, 12.876], [4.05, 3.232, 5.174], [2.052, 6.177, 9.315], [5.555, 2.891, 5.759], [8.951, 9.451, 11.422], [9.461, 0.794, 8.605], [3.743, 1.508, 8.731], [9.966, 0.881, 7.076], [5.282, 9.763, 10.143], [0.534, 10.145, 6.763], [2.902, 4.169, 5.907], [2.411, 9.718, 8.502], [5.991, 6.008, 9.851], [6.595, 4.036, 5.247], [1.369, 3.669, 12.416], [0.008, 2.388, 6.799], [6.386, 3.378, 14.803], [3.762, 5.633, 11.333], [1.268, 6.748, 11.689], [1.403, 8.022, 17.445], [0.559, 6.25, 8.614], [9.084, 4.483, 5.846], [4.048, 9.471, 11.144], [1.488, 8.949, 7.417], [4.441, 3.848, 9.627], [8.576, 0.774, 6.266], [6.12, 1.372, 5.584], [6.996, 5.216, 7.546], [7.029, 0.372, 6.52], [2.613, 6.645, 10.777], [2.605, 8.134, 6.531], [6.599, 0.377, 8.144], [6.583, 7.89, 6.074], [2.481, 2.263, 15.403], [0.616, 9.192, 20.456], [7.067, 5.64, 24.783], [2.148, 0.392, 22.977], [4.79, 3.932, 20.619], [3.259, 9.139, 23.259], [8.696, 3.856, 19.278], [9.925, 3.89, 22.778], [6.128, 5.899, 20.62], [2.229, 2.091, 19.491], [3.521, 3.846, 19.034], [10.005, 3.693, 20.764], [4.625, 2.142, 24.747], [9.428, 4.344, 16.431], [0.673, 0.388, 24.364], [4.678, 0.393, 22.783], [9.874, 2.142, 24.738], [3.262, 2.142, 23.268], [8.509, 5.639, 23.255], [9.872, 5.644, 24.734], [7.069, 9.135, 24.783], [8.199, 1.129, 15.216], [1.816, 2.14, 24.791], [5.924, 0.386, 24.368], [4.676, 3.889, 22.784], [8.68, 9.157, 21.192], [4.022, 9.322, 16.312], [7.395, 3.887, 22.976], [4.792, 7.485, 20.591], [5.922, 7.387, 24.361], [3.487, 0.612, 19.164], [5.923, 3.888, 24.369], [8.511, 2.139, 23.261], [8.952, 5.639, 21.041], [1.146, 6.544, 20.172], [2.146, 3.89, 22.978], [1.056, 3.999, 19.564], [10.569, 8.976, 14.548], [9.923, 7.388, 22.772], [7.395, 0.388, 22.974], [1.543, 6.51, 14.946], [5.893, 9.143, 19.93], [7.563, 5.638, 19.214], [0.67, 3.89, 24.366], [4.707, 0.218, 20.594], [3.259, 5.641, 23.261], [1.815, 5.642, 24.785], [9.927, 0.393, 22.776], [9.612, 5.31, 12.238], [4.673, 7.387, 22.777], [7.068, 2.136, 24.787], [9.998, 0.276, 20.567], [8.701, 2.106, 21.103], [9.591, 2.529, 17.245], [7.514, 2.158, 19.324], [3.559, 5.625, 21.001], [8.993, 9.061, 16.758], [0.484, 0.846, 18.751], [3.507, 2.296, 21.156], [0.67, 7.389, 24.358], [6.182, 3.934, 19.088], [2.142, 7.39, 22.966], [4.626, 9.138, 24.733], [8.509, 9.138, 23.253], [7.608, 9.018, 18.285], [3.631, 9.055, 21.198], [7.393, 7.389, 22.966], [1.817, 9.136, 24.783], [9.939, 7.643, 20.7], [9.874, 9.14, 24.729], [4.624, 5.642, 24.739], [7.6, 4.757, 17.154], [6.464, 7.159, 18.138], [7.53, 3.265, 14.129], [5.02, 5.296, 16.614], [5.743, 3.51, 16.824], [0.771, 3.952, 15.36], [6.191, 9.565, 16.972], [9.285, 6.405, 15.512], [8.719, 3.778, 14.58], [4.477, 9.598, 12.705], [8.316, 0.268, 19.14], [9.408, 10.425, 14.732], [2.122, 5.599, 18.838], [0.74, 1.962, 20.948], [1.792, 2.488, 17.439], [10.564, 7.468, 16.332], [3.142, 0.969, 14.124], [5.567, 7.431, 15.255], [8.789, 7.415, 19.018], [6.712, 1.946, 17.445], [4.742, 7.411, 16.833], [5.969, 1.867, 20.508], [9.692, 2.404, 10.794], [10.099, 3.324, 12.679], [0.705, 0.856, 15.938], [5.516, 0.116, 14.912], [10.62, 5.593, 17.592], [5.237, 9.938, 16.042], [4.19, 2.275, 16.448], [2.601, 5.407, 16.907]]}, "run_times": ["melt and quench of 2 cells with the learned potential PET-MAD, 64 runs (173 atoms): 2,401 to 6,276 s each on 4 vCPUs (AMD EPYC, Intel Xeon).", "r²SCAN relaxation, 126 runs (173 atoms): 574 to 7,458 s each on 16 vCPUs (AMD EPYC, Intel Xeon).", "HSE06 single point, 4 runs (173 atoms): 693 to 2,666 s each on 16 vCPUs (AMD EPYC, Intel Xeon)."]}